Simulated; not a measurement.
{"formula": "Ba3P3O10Cl", "space_group": "Pca2_1", "property": "an insulator's band gap by Slater's half-occupation idea, a semilocal stand-in for GW", "method": {"name": "the DFT-1/2 method, starting from the crystal as relaxed in r²SCAN", "program": "VASP 6.6.1; Quantum ESPRESSO 7.5 for the free atoms' tabulated potentials", "run_in": "PBEsol-1/2", "in_general": "Ferreira, Marques and Teles's method (2008) adds to PBEsol the change in an atom's potential on losing half an electron, cut off to give the widest gap. It is self-consistent, without spin–orbit coupling. Against Tran and Blaha's measured gaps (2017), ours average 0.3 eV too wide for 32 semiconductors (at worst 1.0), and too narrow for five wide-gap oxides (0.5), seven wide-gap halides (1.0), and copper(I) oxide and halides (0.9). Quantum ESPRESSO's atomic code gives that change in the potential, and VASP the levels. Our own scripts trim the change, add it to the PAW data, choose the shells and radii, and find the band edges.", "caveats": ["Its base functional and its rule for d shells were kept here partly because the alternatives overshot measured gaps further, and this crystal may have been among those compared."]}, "structure": {"cell": {"a": 14.265, "b": 5.607, "c": 14.203}, "sites": [["Ba", "4a", 0.0582, 0.0126, 0], ["Ba", "4a", 0.1838, 0.5013, 0.4265], ["Ba", "4a", 0.2027, 0.9981, 0.7127], ["P", "4a", 0.0327, 0.4997, 0.6537], ["P", "4a", 0.0833, 0.5132, 0.8605], ["P", "4a", 0.1789, 0.4904, 0.1306], ["O", "4a", 0.0085, 0.5159, 0.9361], ["O", "4a", 0.0243, 0.5377, 0.7637], ["O", "4a", 0.0484, 0.2415, 0.6315], ["O", "4a", 0.0686, 0.4099, 0.1247], ["O", "4a", 0.0988, 0.6769, 0.6103], ["O", "4a", 0.1381, 0.2809, 0.8577], ["O", "4a", 0.1469, 0.731, 0.8652], ["O", "4a", 0.1864, 0.7347, 0.0854], ["O", "4a", 0.2096, 0.4855, 0.2322], ["O", "4a", 0.2219, 0.2904, 0.072], ["Cl", "4a", 0.1204, 0.9979, 0.3605]], "relaxed_in": "r²SCAN", "starting_structure": "a measured one from the Crystallography Open Database"}, "values": {"band_gap_in_PBEsol-1/2_in_eV": 7.88, "excess_of_the_least_direct_gap_over_the_band_gap_in_PBEsol-1/2_in_eV": 0}, "notes_on_the_results": {"notes": ["Band gap in PBEsol-1/2, by VASP, on the structure that r²SCAN gave: 7.88 eV, direct, at Γ.", "In plain PBEsol, the valence top's projection on the atoms' orbitals is 92% O p. Cl 3p held at least a quarter of the top at a later stage, once another shell had been corrected. Half an electron was taken from each of O 2p and Cl 3p.", "The radii were scanned on a coarser k-mesh, where plain PBEsol gives a gap of 5.30 eV. Each shell was scanned with the other kept shells corrected. With O 2p's potential cut off at 1.09, 1.28 and 1.50 Å, the gap is 7.32, 7.82 and 7.68 eV, against 5.38 without it, so 1.34 Å was taken, at the peak of a curve through those. With Cl 3p's potential cut off at 1.64, 1.92 and 2.25 Å, the gap is 7.62, 7.87 and 7.81 eV, against 5.70 without it, so 2.01 Å was taken, at the peak of a curve through those.", "With the correction, the projection is 90% O p at the valence top, and 37% O s, 31% P s and 13% O p at the conduction bottom. Only 41% of the bottom projects on the atoms' orbitals, so much of it lies outside their spheres, which those shares don't show.", "Band gap in r²SCAN itself, by our DFT code in the ground state: 6.02 eV, direct, at Γ."]}, "run_times": {"this_calculation": ["VASP, PBEsol-1/2 ground state and band-edge search, with the coarser runs that choose the correction (68 atoms, 8 k-points): 2.4 h on 16 vCPUs (AMD EPYC)."]}}